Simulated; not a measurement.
{"formula": "CsPdH", "space_group": "Cmcm", "property": "effective masses", "method": {"name": "r²SCAN+rVV10 without spin–orbit coupling or phonons, as the bare bands' conductivity masses, averaged over each edge's carriers at 300 K", "program": "The DFT code and BoltzTraP2 26.3.1", "known_error": "In our tests against HSE06 with spin–orbit coupling, r²SCAN's mean masses were 8% off for the electrons of 12 semiconductors and 13% off for the holes of nine, which were mostly too light."}, "notes": ["A carrier's mass is the harmonic mean over directions.", "The distance to the next band is the least at one k-point, among the states within 0.1 eV of the edge.", "Values are capped at 50 mₑ. A heavier mass is only rough, and the interpolation's noise can make it far too light.", "Coordinates of k are in the reciprocal axes of the conventional cell.", "The remaining notes are on the crystal's structure and ground state.", "The gap in r²SCAN+rVV10 is typically 20 to 30% too narrow, by our tests."], "caution": "Some of these results are doubtful; see the notes after them.", "structure": {"cell": {"a": 6.077, "b": 9.229, "c": 5.451}, "sites": [["Cs", "4c", 0, 0.331, 0.25], ["Pd", "4a", 0, 0, 0], ["H", "4c", 0, 0.8838, 0.25]], "relaxed_in": "r²SCAN+rVV10", "starting_structure": "a calculated one from the Alexandria database"}, "values": {"electron_mass_mₑ": 0.82, "electron_masses_by_direction_mₑ": {"along a": 0.6, "along b": 0.64, "along c": 2.3}, "electron_density_of_states_mass_mₑ": 1.8, "effective_density_of_conduction_states_at_300_K_per_cm3": 5.9e+19, "conduction_bottom_at": "zone-boundary point k = (0.5, 0.5, 0)", "distance_to_the_next_conduction_band_eV": 1.38, "hole_mass_mₑ": 1.7, "hole_masses_by_direction_mₑ": {"along c": 0.57, "along a": "over 50", "along b": "over 50"}, "hole_density_of_states_mass_mₑ": 13, "effective_density_of_valence_states_at_300_K_per_cm3": 1.2e+21, "valence_top_at": "Γ", "distance_to_the_next_valence_band_eV": 0.1}, "ground_state": {"method": "r²SCAN+rVV10", "program": "dft", "energy_above_hull_meV_per_atom": 0, "magnetic_order": "none"}, "notes_on_the_results": {"notes": ["The valence band comes within 0.02 eV of its top at the zone-boundary point k = (0.5, 0.5, 0) too.", "Holes, whose edge lies at Γ: 0.57 mₑ along c, over 700 along a and over 700 along b, with a harmonic mean of 1.71. Their band comes within 0.02 eV of that edge at the zone-boundary point k = (0.5, 0.5, 0), where the gap counts as direct. Their density-of-states mass, with all bands and valleys, is 13.2 mₑ. At the edge's own wavevector, the next band lies 0.14 eV lower. Among the states within 0.1 eV of the edge, that vertical distance falls to about 0.10 eV.", "With spin–orbit coupling the valence top is at the zone-boundary point k = (0, 1, 0), so the holes' masses may differ from these."]}, "run_times": {"this_property": ["r²SCAN+rVV10 single point with band energies, 3 runs (6 atoms, 72 k-points): from 3 s (bands at 1 k-point) to 5 s (bands at 72 k-points) on 4 vCPUs (AMD EPYC), summing to 12 s.", "r²SCAN+rVV10 single point with band energies, 4 runs (6 atoms, 72 k-points): from 6 s (bands at 280 k-points) to 9 s (bands at 320 k-points) on 16 vCPUs (AMD EPYC), summing to 29 s.", "BoltzTraP2, band interpolation and Boltzmann transport (6 atoms, 4 bands, 623 irreducible k-points): 28 s on 4 vCPUs (Intel Xeon).", "Together these used 10 vCPU-minutes."]}}